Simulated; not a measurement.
{"formula": "Fr3Mn2O8", "space_group": "R-3m", "property": "magnetic ordering temperature, exchange couplings and magnons", "method": {"name": "r²SCAN linear response, with a classical Monte Carlo", "program": "The DFT code and UppASD 6.0.2"}, "notes": ["These values belong to the calculated collinear order, which may well not be the real one, and another order would have others.", "The spins are turned slightly, with all the electrons free to relax, and the energy is mapped on E = −Σ J e·e over pairs of unit vectors, so a positive J favours parallel spins.", "The response leaves out the U with which the crystal was relaxed.", "The Curie–Weiss temperature is much rougher than an ordering temperature, and can have the wrong sign where couplings compete.", "A coupling's neighbours are the number of such pairs that an atom of its first site has, on average.", "The values leave out spin–orbit coupling.", "The remaining notes are on the crystal's structure and ground state.", "Nearly all the compounds of Fr from which the hull is built are copies of like elements' compounds, so a missing competing phase is likelier than usual.", "r²SCAN+U can choose the wrong magnetic order, or give one to a crystal that really has none."], "caution": "Some of these results are doubtful; see the notes after them.", "structure": {"cell": {"a": 6.298, "c": 23.663}, "sites": [["Fr", "3a", 0, 0, 0], ["Fr", "6c", 0, 0, 0.2068], ["Mn", "6c", 0, 0, 0.4095], ["O", "6c", 0, 0, 0.3414], ["O", "18h", 0.1401, 0.8599, 0.5676]], "relaxed_in": "r²SCAN+U (U = 1.7 eV on Mn)", "starting_structure": "a guess, made by putting other elements into another crystal's structure, with its cell estimated from like compounds, by learned potentials and a fit to DFT's volumes"}, "values": {"curie_temperature_K": 40, "mean_field_temperature_K": 54, "curie_weiss_temperature_K": 54, "model_keeps_the_order": true, "magnon_bandwidth_meV": 92, "spin_wave_stiffness_meV_Å2": 301, "exchange_stiffness_pJ_per_m": 0.44, "mean_spins_with_what_they_induce_μB": {"Mn": 0.5}, "chief_couplings": [{"pair": "Mn–Mn", "distance_Å": 4.28, "neighbours": 1, "J_meV": 5.58}, {"pair": "Mn–Mn", "distance_Å": 5.12, "neighbours": 2, "J_meV": 0.75}, {"pair": "Mn–Mn", "distance_Å": 5.12, "neighbours": 1, "J_meV": 0.27}, {"pair": "Mn–Mn", "distance_Å": 6.3, "neighbours": 2, "J_meV": 0.85}, {"pair": "Mn–Mn", "distance_Å": 6.3, "neighbours": 4, "J_meV": 0.43}, {"pair": "Mn–Mn", "distance_Å": 7.62, "neighbours": 2, "J_meV": 0.21}, {"pair": "Mn–Mn", "distance_Å": 7.62, "neighbours": 4, "J_meV": 0.12}, {"pair": "Mn–Mn", "distance_Å": 8.12, "neighbours": 2, "J_meV": 1.03}, {"pair": "Mn–Mn", "distance_Å": 8.12, "neighbours": 1, "J_meV": 0.15}]}, "ground_state": {"method": "r²SCAN+U", "program": "dft", "energy_above_hull_meV_per_atom": 27, "magnetic_order": "ferromagnetic", "kind_of_order_is_decided_in_this_method": false}, "notes_on_the_results": {"notes": ["An oxide or a halide without a gap is often a false metal, whose couplings can be far from the real crystal's.", "In this calculation it is a metal.", "All of one atom's couplings add up to: Mn +13.9 meV. The model fades them out between 12 and 24 Å, and each sum is of the faded ones, though the chief couplings are given whole. Pairs that the crystal's symmetry relates have different couplings in this order, which no Heisenberg model on a rigid lattice would give. One cause may be that the order strains the cell, so that the pairs' lengths differ from those listed by up to 0.04 Å. The couplings are therefore averaged for all but the magnons, and then add up to: Mn +13.9 meV.", "In the model this order is stable against every small turn, so no spiral, canting or other order lies lower.", "Moments this small change their size as they turn, which the model leaves out, so the temperatures may be wrong by a factor of two or more.", "The magnons are from linear spin-wave theory without anisotropy. Their stiffness is the geometric mean of three principal values that run from 210 to 390 meV Å². The higher magnons would be broadened by the electrons' spin flips. The model holds these small moments at a fixed size, so its magnons may be far off.", "The response is on a k-mesh of 384 points, with a smearing of 0.1 eV.", "A metal's distant couplings converge slowly. In our test on 142 metals of up to 16 atoms, by the force theorem, a k-mesh 1.5 times as fine, with the couplings faded out by 36 Å, changed the mean-field temperature by a median 1%. It changed those stiffnesses and magnon speeds that we would give as values by a median 3%, and one in ten by over 14%, and it reversed the order's stability against small turns in 9 of the metals.", "The remaining notes are on the crystal's structure and ground state.", "The magnetic order is undecided, since the lowest states are too close to rank with confidence.", "In its magnetic order, a distortion strains the crystal by up to 0.5% and shifts atoms by up to 0.03 Å, which is averaged out in the structure that is given.", "The crystal comes out as a metal with its U, which suits insulators: a U favours moments, and an order of charges or orbitals that would open a gap can be missed."]}, "run_times": {"this_property": ["r²SCAN single point (13 atoms, 63 k-points, spin-polarised, light settings): 43 s on 4 vCPUs (Intel Xeon).", "r²SCAN single point with exchange couplings (13 atoms, 384 k-points, spin-polarised): 13 min on 16 vCPUs (Intel Xeon).", "UppASD, classical Heisenberg Monte Carlo temperature scan with the model's ground state and spin waves (2 spins and 432 couplings per cell, supercells of some thousands of spins): 86 s on 2 vCPUs (AMD EPYC).", "Together these used 3.5 vCPU-hours."]}}